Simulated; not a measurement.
{"material": "amorphous SiO₂/largely crystalline HfO₂ with an oxide layer of Tl", "family": "dipole layers between amorphous silica and largely crystalline hafnia", "design": {"dopant": "Tl", "codopant": null, "share": 50}, "added_cations_1e14_per_cm2": {"Tl": 7.26}, "method": "Learned potentials made this structure. NEP89 quenched the two films, and PET-MAD relaxed them, and then, with every mass set to 25 u, melted the middle of the stack at 5000 K, held it at 3200 K for 4.5 ps, cooled it to 1400 K in 9 ps and then to 100 K, and relaxed it. r²SCAN at 500 eV (PAW, Γ point, dipole correction) then relaxed it for up to 12 steps, towards 0.12 eV/Å. Atoms tagged 0 stayed where the potentials put them, and those tagged 2 moved as one body. The undoped stacks' and crystalline oxides' values were calculated beforehand in the DFT code, with the same PAW files. A threshold shift is the vacuum step of a blank, which is the same stack with a layer of HfO₂, less this stack's.", "check_against_measurements": "This method missed its check: for six elements, differences between mean shifts were 0.32 V off, where 0.25 was allowed and predicting no change gives 0.44. That supports a large change's direction, and not its size. The other quantities are unchecked. No measured shift was compared for Tl.", "limits": "There is no silicon channel, gate metal or fixed charge, and the layer was put at the interface by hand. The potentials have no explicit long-range electrostatics. PET-MAD's energies favour large dipoles more than r²SCAN's do, so it probably exaggerates differences between layers. The slab's free faces can set its gap. The melt's height is fixed by an assumed volume for each oxide, which the added thickness mostly repeats.", "note": "This is one small glass. Its step scatters from glass to glass by 0.6 to 1.2 V, depending on the layer, so only the mean of many is a prediction. A state's shares are as the DFT code divides it among the atoms, and another division would give other shares.", "zero_of_the_shifts": "The blank only adds HfO₂ to HfO₂, which should shift nothing, yet its vacuum step lies 0.26 ± 0.05 V from that of the stack with no layer, for an unknown cause. So the zero of these shifts is unsure by about that much, and those from the blank were mostly more negative than the measured ones.", "threshold_shift_of_all_cells_V": {"mean": -1.111, "standard_error": 0.082, "cells": 122, "mean_from_the_stack_with_no_layer": -0.859}, "r2SCAN": {"vacuum_step_hafnia_less_silica_eV": -0.213, "slab_gap_eV": 2.72, "highest_filled_state_shares": {"O": 0.54, "Si": 0.02, "Hf": 0.02, "Tl": 0.42}, "lowest_empty_state_shares": {"O": 0.34, "Si": 0.02, "Hf": 0.08, "Tl": 0.56}, "threshold_shift_V": -1.682, "largest_force_left_eV_per_angstrom": 0.101, "dopants": {"Tl": {"effective_coordination_number": 4.13, "oxygen_bond_angstrom": 2.678, "share_of_its_oxygens_on_Si": 0.79, "share_of_its_oxygens_on_Hf": 0.3}}, "Si_O_Si_bridges": 45, "oxygens_on_one_Si": 7, "O_O_bonds": 0}, "structure_from_the_learned_potentials": {"cell_angstrom": [10.5, 10.5, 29.0], "elements": "O O O O Si Si O Si Si Si Si O O Si O O O O Si O O O Si O O O Si Si O Si Si Si Si O O O O Si O O O Si O Si O O O O Si O O O O O O Si Si O Si O O O O O Si O O O O Si O O Hf O O O O O O O O O O O O O O Hf O Hf O Hf O O Hf O O O O O Hf Hf O Hf O O O O O Hf O Hf Hf Hf O Hf O Hf O Hf O O O O O O Hf Hf Hf O Hf O O O Hf Hf Hf O O O O Hf Hf O O Tl Tl O Tl Tl Tl O O Tl Tl Tl", "tags": "111001101011111101001001001001000101011101111011100000110100111010100101112111121122211222112212121121212222222112221212121211122212112121121112111111111111", "positions_angstrom": [[1.717, 4.531, 11.292], [1.105, 2.828, 16.34], [9.503, 3.955, 15.047], [1.158, 9.436, 7.365], [10.282, 9.322, 8.172], [6.598, 5.926, 12.863], [1.614, 2.16, 12.325], [3.871, 9.848, 6.68], [1.063, 3.644, 12.48], [7.702, 5.45, 6.631], [3.728, 0.248, 9.573], [4.196, 8.438, 12.673], [0.811, 6.795, 10.248], [0.606, 4.107, 15.47], [6.431, 9.821, 12.628], [9.982, 3.646, 12.158], [6.388, 6.367, 6.432], [0.752, 10.181, 12.163], [8.786, 3.986, 9.024], [4.925, 8.612, 6.51], [10.273, 4.474, 9.385], [4.45, 1.598, 9.001], [5.206, 7.167, 7.192], [6.041, 7.9, 10.948], [5.641, 7.363, 8.758], [8.546, 9.056, 5.592], [3.786, 6.844, 12.6], [4.771, 2.083, 7.488], [7.656, 3.997, 5.896], [1.113, 5.292, 9.917], [1.164, 9.407, 5.754], [3.706, 4.853, 8.088], [9.131, 0.048, 5.994], [4.906, 4.995, 9.239], [3.899, 6.18, 7.152], [8.109, 3.353, 10.403], [9.299, 10.493, 7.624], [8.8, 2.642, 11.727], [3.204, 0.257, 13.111], [5.032, 6.04, 13.363], [9.624, 7.906, 7.711], [9.908, 10.173, 11.258], [2.421, 6.783, 13.368], [7.729, 8.942, 13.17], [4.825, 10.129, 10.576], [0.422, 7.996, 5.345], [2.44, 0.587, 10.448], [6.448, 5.537, 11.252], [5.406, 6.424, 10.2], [3.931, 3.467, 7.256], [6.352, 2.299, 7.356], [4.395, 0.877, 6.444], [0.125, 0.099, 5.288], [2.744, 9.601, 5.495], [8.054, 9.415, 14.643], [2.095, 0.647, 12.079], [9.46, 7.758, 6.075], [7.387, 7.324, 13.179], [7.792, 2.586, 6.702], [8.871, 6.288, 5.855], [7.297, 4.776, 13.753], [8.016, 2.461, 13.165], [0.962, 5.411, 16.383], [8.246, 1.367, 5.712], [5.301, 9.096, 11.727], [8.867, 2.793, 7.913], [10.244, 9.587, 9.769], [2.251, 5.004, 8.786], [7.91, 5.144, 8.236], [8.008, 3.502, 14.523], [3.472, 9.816, 8.267], [8.854, 9.18, 11.983], [9.538, 4.243, 19.636], [5.803, 4.207, 17.941], [1.393, 9.489, 23.709], [0.337, 2.666, 19.388], [3.946, 6.444, 11.018], [8.363, 6.015, 20.039], [3.047, 6.043, 19.973], [6.636, 5.99, 23.712], [3.087, 9.471, 20.041], [3.157, 0.675, 18.008], [1.708, 7.738, 21.892], [9.451, 9.494, 23.66], [9.447, 5.998, 23.667], [8.364, 4.25, 18.047], [3.088, 2.434, 19.984], [5.488, 0.741, 23.281], [4.238, 4.248, 21.699], [8.08, 5.994, 22.19], [8.362, 9.552, 20.076], [4.481, 7.726, 19.573], [4.238, 0.741, 21.694], [6.963, 4.243, 21.896], [7.023, 5.977, 18.156], [6.962, 0.742, 21.896], [5.557, 5.98, 19.695], [4.194, 6.001, 23.657], [0.359, 9.48, 19.897], [7.289, 2.721, 15.755], [5.492, 4.242, 23.284], [7.072, 9.532, 18.518], [6.962, 7.743, 21.899], [4.411, 4.245, 19.507], [1.711, 0.741, 21.892], [9.49, 0.742, 21.706], [9.45, 2.492, 23.661], [6.637, 9.493, 23.712], [1.708, 4.245, 21.887], [2.826, 9.49, 22.176], [4.195, 9.493, 23.649], [4.52, 0.786, 19.55], [1.87, 6.104, 18.1], [0.245, 0.74, 23.287], [9.489, 4.245, 21.707], [5.487, 7.742, 23.285], [5.931, 0.71, 17.925], [0.246, 4.241, 23.288], [8.421, 0.694, 18.011], [0.243, 7.739, 23.29], [3.147, 7.763, 17.987], [1.392, 5.987, 23.71], [2.874, 4.226, 18.095], [1.392, 2.494, 23.703], [0.648, 7.852, 17.986], [5.616, 9.552, 19.919], [9.739, 0.758, 19.529], [2.828, 5.992, 22.179], [8.078, 9.492, 22.188], [4.195, 2.493, 23.648], [7.036, 2.558, 18.138], [6.636, 2.492, 23.708], [8.312, 2.458, 19.979], [0.655, 0.583, 17.995], [8.08, 2.492, 22.187], [1.822, 9.464, 18.475], [2.827, 2.494, 22.174], [7.022, 6.248, 16.247], [5.627, 2.5, 19.699], [9.49, 7.739, 21.706], [0.343, 5.792, 19.384], [1.901, 2.322, 18.133], [9.752, 7.705, 19.55], [4.237, 7.741, 21.696], [9.273, 1.17, 11.196], [5.41, 7.754, 15.612], [4.607, 3.453, 11.346], [8.384, 7.858, 18.13], [2.374, 9.003, 14.64], [7.092, 9.47, 9.142], [9.673, 0.637, 15.609], [5.886, 7.894, 18.074], [1.329, 4.16, 13.988], [0.159, 6.899, 12.494], [9.22, 7.161, 15.634], [5.567, 0.842, 14.948]]}, "structure_after_r2SCAN": {"cell_angstrom": [10.5, 10.5, 29.0], "elements": "O O O O Si Si O Si Si Si Si O O Si O O O O Si O O O Si O O O Si Si O Si Si Si Si O O O O Si O O O Si O Si O O O O Si O O O O O O Si Si O Si O O O O O Si O O O O Si O O Hf O O O O O O O O O O O O O O Hf O Hf O Hf O O Hf O O O O O Hf Hf O Hf O O O O O Hf O Hf Hf Hf O Hf O Hf O Hf O O O O O O Hf Hf Hf O Hf O O O Hf Hf Hf O O O O Hf Hf O O Tl Tl O Tl Tl Tl O O Tl Tl Tl", "tags": "111001101011111101001001001001000101011101111011100000110100111010100101112111121122211222112212121121212222222112221212121211122212112121121112111111111111", "positions_angstrom": [[1.644, 4.659, 11.23], [0.976, 2.847, 16.046], [9.379, 3.988, 14.823], [1.158, 9.436, 7.365], [10.282, 9.322, 8.172], [6.49, 5.985, 12.809], [1.691, 2.243, 12.138], [3.871, 9.848, 6.68], [1.037, 3.675, 12.341], [7.702, 5.45, 6.631], [3.733, 0.247, 9.565], [3.997, 8.511, 12.482], [0.741, 6.871, 10.06], [0.47, 4.152, 15.252], [6.32, 9.808, 12.659], [9.958, 3.565, 12.053], [6.388, 6.367, 6.432], [0.663, 10.283, 12.159], [8.786, 3.986, 9.024], [4.925, 8.612, 6.51], [10.266, 4.471, 9.357], [4.45, 1.598, 9.001], [5.206, 7.167, 7.192], [5.973, 7.906, 10.937], [5.641, 7.363, 8.758], [8.546, 9.056, 5.592], [3.649, 6.902, 12.47], [4.771, 2.083, 7.488], [7.656, 3.997, 5.896], [1.078, 5.36, 9.835], [1.164, 9.407, 5.754], [3.706, 4.853, 8.088], [9.131, 0.048, 5.994], [4.907, 4.985, 9.22], [3.899, 6.18, 7.152], [8.039, 3.378, 10.358], [9.299, 10.493, 7.624], [8.733, 2.625, 11.644], [3.09, 0.303, 13.155], [4.917, 6.155, 13.26], [9.624, 7.906, 7.711], [9.841, 10.195, 11.233], [2.28, 6.83, 13.231], [7.646, 8.962, 13.163], [4.88, 10.199, 10.548], [0.422, 7.996, 5.345], [2.432, 0.5, 10.438], [6.379, 5.558, 11.204], [5.349, 6.431, 10.166], [3.931, 3.467, 7.256], [6.352, 2.299, 7.356], [4.395, 0.877, 6.444], [0.125, 0.099, 5.288], [2.744, 9.601, 5.495], [7.968, 9.418, 14.634], [2.05, 0.678, 12.047], [9.46, 7.758, 6.075], [7.34, 7.341, 13.098], [7.792, 2.586, 6.702], [8.871, 6.288, 5.855], [7.131, 4.765, 13.623], [7.901, 2.464, 13.036], [0.787, 5.45, 16.159], [8.246, 1.367, 5.712], [5.236, 9.113, 11.687], [8.867, 2.793, 7.913], [10.216, 9.578, 9.771], [2.251, 5.004, 8.786], [7.91, 5.144, 8.236], [7.88, 3.52, 14.368], [3.472, 9.816, 8.267], [8.772, 9.231, 11.975], [9.4, 4.344, 19.27], [5.671, 4.3, 17.583], [1.25, 9.59, 23.332], [0.196, 2.766, 19.032], [3.86, 6.465, 10.908], [8.21, 6.118, 19.659], [2.907, 6.145, 19.62], [6.492, 6.092, 23.334], [2.966, 9.566, 19.669], [3.036, 0.756, 17.634], [1.564, 7.839, 21.515], [9.308, 9.595, 23.282], [9.304, 6.099, 23.289], [8.24, 4.363, 17.673], [2.955, 2.515, 19.625], [5.345, 0.842, 22.903], [4.095, 4.349, 21.322], [7.937, 6.095, 21.813], [8.232, 9.654, 19.697], [4.356, 7.831, 19.218], [4.094, 0.842, 21.317], [6.82, 4.344, 21.519], [6.869, 6.045, 17.809], [6.819, 0.843, 21.518], [5.409, 6.068, 19.335], [4.051, 6.102, 23.28], [0.231, 9.574, 19.546], [7.161, 2.758, 15.586], [5.349, 4.343, 22.906], [6.962, 9.633, 18.14], [6.819, 7.844, 21.521], [4.291, 4.322, 19.143], [1.568, 0.842, 21.515], [9.347, 0.843, 21.328], [9.306, 2.593, 23.284], [6.493, 9.594, 23.335], [1.565, 4.346, 21.509], [2.682, 9.591, 21.799], [4.052, 9.594, 23.272], [4.399, 0.865, 19.18], [1.751, 6.185, 17.817], [0.102, 0.841, 22.91], [9.346, 4.346, 21.33], [5.344, 7.843, 22.907], [5.799, 0.794, 17.556], [0.103, 4.342, 22.91], [8.31, 0.798, 17.644], [0.1, 7.84, 22.913], [3.035, 7.839, 17.621], [1.249, 6.088, 23.333], [2.755, 4.306, 17.752], [1.249, 2.595, 23.326], [0.531, 7.928, 17.656], [5.504, 9.654, 19.552], [9.607, 0.859, 19.174], [2.685, 6.093, 21.801], [7.935, 9.594, 21.811], [4.052, 2.594, 23.271], [6.921, 2.637, 17.772], [6.493, 2.593, 23.33], [8.179, 2.563, 19.605], [0.529, 0.669, 17.66], [7.937, 2.593, 21.809], [1.682, 9.55, 18.126], [2.684, 2.595, 21.797], [6.825, 6.392, 15.906], [5.486, 2.587, 19.329], [9.347, 7.84, 21.329], [0.202, 5.89, 19.07], [1.783, 2.399, 17.824], [9.615, 7.802, 19.192], [4.094, 7.842, 21.319], [9.171, 1.163, 11.081], [5.194, 7.903, 15.401], [4.822, 3.378, 11.318], [8.278, 7.971, 17.753], [2.112, 8.927, 14.57], [7.116, 9.445, 9.141], [9.601, 0.732, 15.328], [5.774, 7.987, 17.749], [1.266, 4.228, 13.826], [-0.01, 6.859, 12.308], [9.163, 7.206, 15.446], [5.083, 0.978, 14.797]]}, "run_times": ["melt and quench of 2 cells with the learned potential PET-MAD, 64 runs (156 atoms): 1,839 to 5,260 s each on 4 vCPUs (AMD EPYC, Intel Xeon).", "r²SCAN relaxation, 122 runs (156 atoms): 89 to 1,435 s each on 16 vCPUs (AMD EPYC, Intel Xeon).", "HSE06 single point, 4 runs (156 atoms): 441 to 870 s each on 16 vCPUs (AMD EPYC, Intel Xeon)."]}